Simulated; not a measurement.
{"formula": "PtAuGa", "space_group": "Imm2", "property": "relaxed structure and formation energy", "method": {"name": "r²SCAN", "program": "our DFT code", "known_error": "On alloys and other crystals with few anions or none in our tests, it missed measured formation enthalpies by 0.05 eV per atom and volumes by 1.5% on average. Its competing phases and elements may have used any of our builds. Put on one zero, their energies agreed within 0.13 meV per atom in nine of ten, but about one magnetic run in fifty ended in another state."}, "notes": ["A learned potential took the relaxation's first steps, and DFT finished it. No distortion of lower symmetry was looked for, except any that an order of spins or orbitals brings, so the crystal may be unstable against one.", "The values with spin–orbit coupling rest on a further run, with no atom moved. All the others leave it out. In our tests on six compounds, our DFT code and VASP differed by 0.01 eV per atom on average in the coupling's effect on the formation energy.", "The hull is built from a list of measured and predicted phases of these elements, in the same method. Most of those were relaxed by a learned potential and then loosely by DFT, which in a few left the potential's cell as it was.", "In our tests the cohesive energies of 22 transition metals missed by 0.4 eV per atom on average, and a compound carries its elements' errors in proportion.", "The states at the Fermi level are averaged over about 0.1 eV.", "A label such as Pt1 counts that element's sites, in the structure's order.", "The formation energy is relative to fcc Pt, fcc Au and α-Ga.", "Our list of phases has no other structure of this formula, so none was compared."], "values": {"formation_energy_eV_per_atom": -0.363, "energy_above_hull_meV_per_atom": 109, "cohesive_energy_eV_per_atom": 4.34, "band_gap_eV": 0.0, "states_at_fermi_level_per_eV_per_atom": 0.34, "unenhanced_sommerfeld_coefficient_mJ_per_K2_per_mol_of_atoms": 0.8, "density_g_per_cm3": 14.8, "volume_Å3_per_atom": 17.26, "magnetic_order": "none", "formation_energy_with_spin_orbit_eV_per_atom": -0.34, "band_gap_with_spin_orbit_eV": 0.0, "states_at_fermi_level_with_spin_orbit_per_eV_per_atom": 0.34, "dimensions_of_bonding": 3, "is_polar": true, "nearest_neighbours_Å": {"Pt–Ga": 2.47, "Au–Ga": 2.52}, "neighbours": {"Pt1": "4 Ga (2 at 2.58 and 2 at 2.66 Å), 4 Au (2 at 2.82 and 2 at 2.96 Å) and 4 Pt at 2.89 Å [distorted cuboctahedron]", "Pt2": "4 Ga (2 at 2.47, 1 at 2.49 and 1 at 2.50 Å), 4 Au (1 at 2.74, 2 at 3.02 and 1 at 3.05 Å) and 2 Pt at 2.89 Å", "Au1": "5 Ga (1 at 2.52 and 4 at 3.22 Å), 4 Pt (2 at 2.82 and 2 at 3.05 Å) and 4 Au at 3.09 Å", "Au2": "5 Ga (1 at 2.62, 2 at 2.71 and 2 at 3.10 Å), 4 Pt (1 at 2.74, 1 at 2.96 and 2 at 3.02 Å) and 2 Au at 3.09 Å", "Ga1": "4 Pt (2 at 2.50 and 2 at 2.58 Å) and 5 Au (1 at 2.52 and 4 at 2.71 Å)", "Ga2": "4 Pt (2 at 2.47, 1 at 2.49 and 1 at 2.66 Å) and 5 Au (1 at 2.62, 2 at 3.10 and 2 at 3.22 Å)"}, "shortest_distances_of_other_pairs_Å": {"Ga–Ga": 3.94}, "lowest_mixture_of_other_formulas": [{"formula": "PtGa", "space_group": "P6_3/mmc", "share_of_atoms": 0.667, "formation_energy_eV_per_atom": -0.708, "structure_is_from": "Alexandria"}, {"formula": "Au", "share_of_atoms": 0.333}], "energy_above_that_mixture_meV_per_atom": 109}, "structure": {"cell": {"a": 4.001, "b": 12.638, "c": 6.145}, "sites": [["Pt", "2a", 0, 0, 0], ["Pt", "4d", 0, 0.3355, 0.461], ["Au", "2b", 0, 0.5, 0.8245], ["Au", "4d", 0, 0.1295, 0.5996], ["Ga", "2b", 0, 0.5, 0.2339], ["Ga", "4d", 0, 0.1887, 0.1912]], "relaxed_in": "r²SCAN", "before_relaxation": {"source": "a calculated one from the Alexandria database", "space_group": "Imm2", "cell": {"a": 4.003, "b": 12.755, "c": 6.273}, "sites": [["Pt", "2a", 0, 0, 0], ["Pt", "4d", 0, 0.3354, 0.4603], ["Au", "2b", 0, 0.5, 0.8237], ["Au", "4d", 0, 0.1304, 0.6024], ["Ga", "2b", 0, 0.5, 0.2335], ["Ga", "4d", 0, 0.1881, 0.1944]]}}, "notes_on_the_results": {"notes": ["No lower state came from starting with parallel spins."]}, "run_times": {"relaxation_and_ground_state": ["The learned potential PET-MAD, first guess at the structure, which DFT may not use (9 atoms): 25 s on 4 vCPUs (AMD EPYC).", "Our DFT code, r²SCAN single point, 5 runs (9 atoms): from 21 s (192 k-points, light settings) to 56 s (576 k-points) on 4 vCPUs (Intel Xeon), summing to 2.9 min.", "Our DFT code, r²SCAN relaxation (9 atoms, 240 k-points, 6 steps): 9 s on 16 vCPUs (AMD EPYC).", "Our DFT code, r²SCAN single point with band energies (9 atoms, 320 k-points, bands at 249 k-points): 23 s on 16 vCPUs (Intel Xeon).", "Our DFT code, r²SCAN single point with density of states (9 atoms, 135 k-points, 1,080-point k-mesh for the density of states): 21 s on 16 vCPUs (Intel Xeon).", "Our DFT code, r²SCAN+SOC single point with density of states (9 atoms, 135 k-points, 1,080-point k-mesh for the density of states): 30 s on 16 vCPUs (AMD EPYC).", "Together these used 35 vCPU-minutes."]}}